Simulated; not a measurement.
{"formula": "MnPt6Sn", "space_group": "P4/mmm", "property": "Mössbauer parameters", "of": {"nucleus": "119Sn"}, "method": {"name": "r²SCAN", "program": "dft", "known_error": "In our tests its isomer shifts missed 27 measured ones by 0.12 mm/s on average, and its splittings were typically a quarter off, and too large for tin(II)."}, "notes": ["The parameters are for atoms at rest. Velocities are for the γ ray of 23.87 keV. The splitting has the sign of eQVzz, for the excited level's tabulated quadrupole moment Q of −132 mb (Stone, IAEA, INDC(NDS)-0833, 2021).", "The hyperfine field rests on the calculated magnetic order, leaves out its orbital and dipolar parts, and isn't given as a value. At Sb in Pd₂MnSb it was 15% too large (Phys. Rev. C 13, OSTI 7362589).", "The isomer shift is against CaSnO₃ or SnO₂, from the density at the nucleus by a straight line that is fitted to the measured shifts of 27 sites. How well it ranks similar crystals hasn't been tested.", "Spin–orbit coupling is left out, which can move the gradients at and beside Pt and Sn. In our tests it moved some heavy elements' by next to nothing, and Bi's in Bi₂Se₃ by over half.", "The gradients are those of the magnetic state, whose order, uneven filling of the orbitals or slight distortion can give a site a gradient or an asymmetry that the structure's symmetry forbids.", "The remaining notes are on the crystal's structure and ground state.", "r²SCAN can give a metal moments that are too large, or that the real one lacks, and can choose the wrong order."], "values": {"sites": {"Sn": {"isomer_shift_mm_per_s": 1.41, "quadrupole_splitting_mm_per_s": -0.1, "Vzz_1e21_V_per_m2": 1.23, "asymmetry": 0, "Vzz_axis": "along c", "contact_hyperfine_field_T": null}}}, "structure": {"cell": {"a": 3.968, "c": 7.953}, "sites": [["Mn", "1a", 0, 0, 0], ["Pt", "1c", 0.5, 0.5, 0], ["Pt", "1d", 0.5, 0.5, 0.5], ["Pt", "4i", 0, 0.5, 0.242], ["Sn", "1b", 0, 0, 0.5]], "relaxed_in": "r²SCAN", "starting_structure": "a calculated one from the Alexandria database"}, "ground_state": {"method": "r²SCAN", "program": "dft", "energy_above_hull_meV_per_atom": 12, "magnetic_order": "ferromagnetic"}, "notes_on_the_results": {"notes": ["At Sn the calculation gives a contact hyperfine field of −21.8 T, counted as positive along the crystal's net spin moment.", "By Löwdin's projections, Sn's valence shell holds 1.45 s and 2.64 p electrons, of which the p orbital along the axis of Vzz holds 0.89 electrons, and the two across it 0.87 each on average. These counts move charge from anions to cations, so they compare only between sites with like neighbours, and to about 0.03 electron. In our tests an imbalance of under 0.2 electron followed the gradient poorly. In a few test crystals an s electron was worth about +3.6 mm/s of shift, and a p electron −0.4."]}, "run_times": {"this_property": ["r²SCAN single point with electric field gradients, 2 runs (8 atoms, spin-polarised): 39 s (1,440 k-points) and 87 s (3,150 k-points) on 16 vCPUs (AMD EPYC).", "r²SCAN single point (8 atoms, 784 k-points, spin-polarised): 1.8 min on 4 vCPUs (AMD EPYC).", "Together these used 41 vCPU-minutes."]}}